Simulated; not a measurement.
{"molecule": "MoMeF5", "what": "The cross section and rate for the ionisation of pentafluoro(methyl)molybdenum by electrons, with its polarisability, in the gas", "formula": "CH3F5Mo", "ligands": {"Me": "methyl"}, "about": "Each species is calculated as one molecule in vacuum, in its lowest form found. Molecules are chosen to fill series, and some have never been made.", "series": ["The ions of MoF5X, in the gas", "The ions of MoMe₆₋ₙFₙ, in the gas", "The ions of MoMeFₙ, in the gas"], "method": {"structure": "The lowest form found of the neutral, a singlet, from starts that the learned potential OrbMol-v2 proposed. It was relaxed in ωB97X-D3(BJ), in PySCF.", "cross_section": "The binary-encounter-Bethe (BEB) model of Kim and Rudd (Phys. Rev. A 50, 3954), a formula with no fitted constant, on the binding and kinetic energies of Hartree–Fock orbitals from PySCF 2.15.1. Those are in def2-TZVP. The level with the largest share (99%) of the orbital that ωB97X-D3(BJ)'s ion lacks is moved to ωB97M-V's vertical ionisation energy, as is any that lies above that, and the others keep Hartree–Fock's energies, which are often too deep. The rates depend strongly on those levels, so they're rougher than the peak. It's the total over all the ions that a collision gives, but leaves out excitation followed by autoionisation. Orbitals of like energies are listed together. Atoms beyond Ne have that basis uncontracted, and SBKJC core potentials, after Huo and Kim (Chem. Phys. Lett. 319, 576). Ionisation from those cores is left out.", "on_G₀W₀'s_levels": "The same sum, on ωB97X-D3(BJ)'s orbitals in that basis, with their binding energies from PySCF's G₀W₀ (density-fitted, by analytic continuation), and with no level moved. Each estimates a band of the photoelectron spectrum, without spin–orbit coupling, though beyond about 20 eV a real band often breaks up into satellites. Levels that DFT puts deeper than 40 eV only keep DFT's energies, and are marked so. A level's make-up is Löwdin's, in the free atoms' orbitals.", "dipole_and_polarisability": "ωB97M-V without its VV10 term, in PySCF, with all electrons in x2c-TZVPPall and diffuse functions. The polarisability is the electronic part alone, from the dipole in small static fields."}, "checks_against_measurements": ["On 1 measured peak cross section of a transition metal's compound, BEB on Hartree–Fock's levels is off by 0.30 Å² (2.0%), but that is too few to judge. BEB on G₀W₀'s levels is off by 9.7%.", "The rates, and the cross sections away from the peak, aren't checked.", "On 23 measured first photoelectron bands of transition metals' compounds (mostly closed shells), G₀W₀ is off by a mean of 0.25 eV (2.6%) and at most 0.7 eV, which passes the limit of 5% that was set beforehand. Their deeper levels aren't checked.", "On 16 measured polarisabilities (of hydrides, halides, three metallocenes and OsO4), ωB97M-V is off by a mean of 0.31 Å³ (3.6%), which passes the limit of 6% that was set beforehand, as do its trends. It had no case like this one, so this counts as unchecked."], "vertical_ionisation_energy_eV": {"ωB97M-V": 11.95, "PBE0-D3(BJ)": 11.75, "r²SCAN-D4": 11.42, "B2GP-PLYP-D3(BJ)": 11.77, "CCSD(T)": 11.95}, "Hartree–Fock_orbitals_[binding_eV,kinetic_eV,electrons]": [[13.6, 53.9, 2, "moved to the ionisation energy"], [16.7, 54.5, 4], [17.1, 86.8, 2], [17.5, 82.1, 4], [18.0, 80.3, 6], [18.6, 81.0, 6], [19.2, 77.1, 2], [20.4, 71.5, 6], [21.1, 73.4, 4], [27.4, 35.4, 2], [42.7, 107.8, 6], [43.6, 104.7, 4], [58.2, 51.3, 6], [89.7, 33.5, 2], [307.7, 435.9, 2], [716.1, 1013.4, 10]], "BEB_cross_section_Å²": {"12 eV": 0.00307, "15 eV": 0.194, "20 eV": 1.01, "30 eV": 4.23, "50 eV": 7.91, "70 eV": 9.53, "100 eV": 10.4, "200 eV": 9.61, "500 eV": 6.39, "1000 eV": 4.08}, "its_peak": {"eV": 116, "Å²": 10.4}, "BEB_rate_coefficient_for_Maxwellian_electrons_m³_per_s": {"kT = 2 eV": {"value": 3.1e-17, "with_the_methods'_highest_and_lowest_ionisation_energies": [3.1e-17, 4.1e-17]}, "kT = 3 eV": {"value": 4.3e-16, "with_the_methods'_highest_and_lowest_ionisation_energies": [4.3e-16, 4.9e-16]}, "kT = 5 eV": {"value": 4.8e-15, "with_the_methods'_highest_and_lowest_ionisation_energies": [4.8e-15, 5.1e-15]}, "kT = 10 eV": {"value": 4e-14, "with_the_methods'_highest_and_lowest_ionisation_energies": [4e-14, 4.1e-14]}}, "on_G₀W₀'s_levels": {"G₀W₀_levels_[binding_eV,kinetic_eV,electrons,make-up]": [[12.0, 56.8, 2, "42% C 2p, 27% F 2p"], [14.3, 94.5, 2, "98% F 2p"], [14.4, 73.9, 2, "68% F 2p"], [14.7, 77.6, 2, "76% F 2p"], [15.2, 81.6, 6, "88% F 2p"], [15.6, 67.6, 4, "68% F 2p, 20% C 2p"], [15.9, 81.9, 4, "92% F 2p"], [16.1, 75.1, 2, "81% F 2p"], [16.5, 76.0, 2, "83% F 2p"], [17.7, 69.9, 6, "68% F 2p, 23% Mo 4d"], [18.2, 69.2, 2, "70% F 2p, 25% Mo 4d"], [18.3, 76.9, 2, "70% F 2p, 23% Mo 4d"], [23.6, 35.9, 2, "52% C 2s, 38% H 1s"], [36.4, 109.0, 8, "91% F 2s"], [37.2, 103.7, 2, "85% F 2s"], [51.3, 50.7, 6, "95% Mo 4p", "DFT's"], [78.4, 33.5, 2, "97% Mo 4s", "DFT's"], [280.8, 435.5, 2, "99% C 1s", "DFT's"], [674.5, 1012.9, 10, "100% F 1s", "DFT's"]], "BEB_cross_section_Å²": {"15 eV": 0.229, "20 eV": 2.22, "30 eV": 6.24, "50 eV": 10.4, "70 eV": 12.2, "100 eV": 12.9, "200 eV": 11.7, "500 eV": 7.62, "1000 eV": 4.82}, "its_peak": {"eV": 108, "Å²": 12.9}, "BEB_rate_coefficient_for_Maxwellian_electrons_m³_per_s": {"kT = 2 eV": 5.4e-17, "kT = 3 eV": 7.7e-16, "kT = 5 eV": 8e-15, "kT = 10 eV": 5.9e-14}, "agreement": "Its first level, at 12.02 eV, is 1% above ωB97M-V's vertical ionisation energy. Its peak is 24% above that on Hartree–Fock's levels, and its rate at kT = 3 eV is 80% above theirs."}, "in_ωB97M-V": {"dipole_moment_D": 2.42, "mean_polarisability_Å³": 9.13}, "atoms_in_ωB97X-D3(BJ)_Å": "Mo 0.000 0.000 0.000; C -0.784 -1.849 -0.646; H -0.509 -1.942 -1.697; H -1.858 -1.839 -0.494; H -0.282 -2.612 -0.050; F 1.466 -0.942 -0.588; F 0.723 1.362 -0.991; F -1.205 -0.281 1.364; F 1.063 0.365 1.448; F -1.513 0.626 -0.843", "run_times": ["ωB97X-D3(BJ) relaxations of a neutral species, with its vibrations, and its single points in four functionals and with spin–orbit coupling, and its ions at that structure, its Hartree–Fock orbitals and its dipole in small fields, in PySCF (10 atoms): 839 s on 8 vCPUs (AMD EPYC).", "ωB97X-D3(BJ) single points of a neutral and its cation, with the neutral's Hartree–Fock orbitals and G0W0 levels, in PySCF (10 atoms): 72 s on 8 vCPUs (Intel Xeon)."]}